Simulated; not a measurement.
{"formula": "Mg3Zr", "space_group": "Pm-3m", "property": "electric field gradients and quadrupole couplings", "method": {"name": "r²SCAN", "program": "dft", "known_error": "In our tests on 74 crystals, none a known magnet or with a U, 83 quadrupole couplings lay typically 10% from the measured ones, but small ones can be far off, and in four salts with nearly degenerate d orbitals Fe's Mössbauer splittings were mostly 1.6 to 3 times too large."}, "notes": ["The gradients are for atoms at rest. Vzz is the tensor's principal value of largest size. A coupling is the size of eQVzz/h, for the isotope's tabulated quadrupole moment Q (Stone, IAEA, INDC(NDS)-0833, 2021).", "The gradients are those of the magnetic state, whose order, uneven filling of the orbitals or slight distortion can give a site a gradient or an asymmetry that the structure's symmetry forbids. Where it makes a site's atoms differ, the largest is given. An NQR line leaves out the hyperfine field of that order, which would split it.", "The remaining notes are on the crystal's structure and ground state.", "r²SCAN can give a metal moments that are too large, or that the real one lacks, and can choose the wrong order."], "caution": "The crystal's structure or ground state is in some doubt; see the notes after the results.", "values": {"sites": {"Mg": {"Vzz_1e21_V_per_m2": 1.21, "asymmetry": 0.0, "Vzz_axis": "along ⟨100⟩", "isotope": "25Mg", "quadrupole_coupling_size_MHz": 5.82, "highest_NQR_line_MHz": 1.75}, "Zr": {"Vzz_1e21_V_per_m2": 0.0}}}, "structure": {"cell": {"a": 4.456}, "sites": [["Mg", "3c", 0, 0.5, 0.5], ["Zr", "1a", 0, 0, 0]], "relaxed_in": "r²SCAN", "starting_structure": "a calculated one from the Materials Project"}, "ground_state": {"method": "r²SCAN", "program": "dft", "energy_above_hull_meV_per_atom": 37, "magnetic_order": "antiferromagnetic"}, "notes_on_the_results": {"notes": ["Among the atoms of Mg, Vzz lies along 3 different directions.", "The remaining notes are on the crystal's structure and ground state.", "Another structure of this formula, one from Alexandria in space group P4/nmm, lies 24 meV per atom below the crystal."]}, "run_times": {"this_property": ["r²SCAN single point with electric field gradients (8 atoms, 13×13×13 k-mesh, spin-polarised): 12 s on 16 vCPUs (Intel Xeon).", "r²SCAN single point with electric field gradients (8 atoms, 10×10×10 k-mesh, spin-polarised): 31 s on 4 vCPUs (Intel Xeon).", "Together these used 5.3 vCPU-minutes."]}}